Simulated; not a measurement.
{"material": "amorphous SiO₂/largely crystalline HfO₂ with an oxide layer of 75% Al and 25% Zr", "family": "dipole layers between amorphous silica and largely crystalline hafnia", "design": {"dopant": "Al", "codopant": "Zr", "share": 25}, "added_cations_1e14_per_cm2": {"Al": 5.44, "Zr": 1.81}, "method": "Learned potentials made this structure. NEP89 quenched the two films, and PET-MAD relaxed them, and then, with every mass set to 25 u, melted the middle of the stack at 5000 K, held it at 3200 K for 4.5 ps, cooled it to 1400 K in 9 ps and then to 100 K, and relaxed it. r²SCAN at 500 eV (PAW, Γ point, dipole correction) then relaxed it for up to 12 steps, towards 0.12 eV/Å. Atoms tagged 0 stayed where the potentials put them, and those tagged 2 moved as one body. The undoped stacks' and crystalline oxides' values were calculated beforehand in the DFT code, with the same PAW files. A threshold shift is the vacuum step of a blank, which is the same stack with a layer of HfO₂, less this stack's.", "check_against_measurements": "This method missed its check: for six elements, differences between mean shifts were 0.32 V off, where 0.25 was allowed and predicting no change gives 0.44. That supports a large change's direction, and not its size. The other quantities are unchecked. Measured with Al alone, in other stacks: +40 mV for each 10¹⁴/cm² (Suarez-Segovia et al., IEEE Electron Device Letters), and +0.12 V for 0.56 nm of its oxide (Zheng et al., IEEE Transactions on Electron Devices, 2022). No measured shift was compared for Zr.", "limits": "There is no silicon channel, gate metal or fixed charge, and the layer was put at the interface by hand. The potentials have no explicit long-range electrostatics. PET-MAD's energies favour large dipoles more than r²SCAN's do, so it probably exaggerates differences between layers. The slab's free faces can set its gap. The melt's height is fixed by an assumed volume for each oxide, which the added thickness mostly repeats.", "note": "This is one small glass. Its step scatters from glass to glass by 0.6 to 1.2 V, depending on the layer, so only the mean of many is a prediction. A state's shares are as the DFT code divides it among the atoms, and another division would give other shares.", "zero_of_the_shifts": "The blank only adds HfO₂ to HfO₂, which should shift nothing, yet its vacuum step lies 0.26 ± 0.05 V from that of the stack with no layer, for an unknown cause. So the zero of these shifts is unsure by about that much, and those from the blank were mostly more negative than the measured ones.", "threshold_shift_of_all_cells_V": {"mean": 0.137, "standard_error": 0.077, "cells": 126, "mean_from_the_stack_with_no_layer": 0.397}, "r2SCAN": {"vacuum_step_hafnia_less_silica_eV": -1.962, "slab_gap_eV": 4.471, "highest_filled_state_shares": {"O": 0.96, "Si": 0.0, "Hf": 0.04, "Al": 0.0, "Zr": 0.0}, "lowest_empty_state_shares": {"O": 0.39, "Si": 0.0, "Hf": 0.61, "Al": 0.0, "Zr": 0.0}, "threshold_shift_V": 0.935, "largest_force_left_eV_per_angstrom": 0.067, "dopants": {"Al": {"effective_coordination_number": 4.14, "oxygen_bond_angstrom": 1.797, "share_of_its_oxygens_on_Si": 0.36, "share_of_its_oxygens_on_Hf": 0.59}, "Zr": {"effective_coordination_number": 4.89, "oxygen_bond_angstrom": 2.079, "share_of_its_oxygens_on_Si": 0.2, "share_of_its_oxygens_on_Hf": 0.6}}, "Si_O_Si_bridges": 43, "oxygens_on_one_Si": 10, "O_O_bonds": 0}, "structure_from_the_learned_potentials": {"cell_angstrom": [10.5, 10.5, 29.0], "elements": "O Si O Si O O O O O O Si O Si O O O O Si O Si O O O Si O O Si O O O O Si Si Si O O Si O Si O O O O O O O Si Si Si O Si O Si Si O Si O O O O Si O Si Si O O O O O O Si O O Hf O O O O O O O Hf O O Hf O O Hf Hf Hf Hf O O O O O Hf O O O O O Hf O Hf Hf Hf O Hf O Hf Hf O O O Hf O Hf Hf O O O O Hf O O O O O O Hf O O Hf O O Hf O O Hf Hf O O O O Al O Al Zr O O O O Al O O Al O O O Al O O Zr Al", "tags": "100011000101101101011011100110011111000111001110001001111000010000000100112112122211122211122211212112212121122112112112212212222112221121122211111111111111111111111", "positions_angstrom": [[1.242, 2.966, 10.53], [8.499, 0.38, 6.639], [6.005, 5.307, 8.231], [9.253, 5.872, 7.174], [5.734, 0.925, 12.607], [7.046, 3.796, 10.071], [2.183, 1.842, 8.42], [8.112, 10.235, 8.082], [0.698, 2.908, 6.5], [6.323, 8.958, 9.521], [9.8, 2.844, 7.347], [10.097, 6.025, 10.862], [0.99, 1.721, 9.531], [5.594, 0.103, 7.613], [3.165, 3.58, 12.323], [7.928, 2.023, 11.814], [1.512, 9.627, 8.088], [6.831, 8.506, 10.998], [10.091, 1.973, 8.683], [9.374, 7.217, 10.028], [4.539, 4.164, 10.182], [7.318, 10.379, 5.627], [6.488, 0.981, 9.966], [4.454, 4.361, 11.797], [7.595, 9.805, 11.648], [7.854, 5.862, 6.342], [1.434, 7.113, 6.325], [1.252, 9.116, 12.37], [2.467, 8.549, 10.086], [1.994, 0.681, 6.059], [9.397, 4.352, 7.713], [1.122, 9.274, 10.796], [8.532, 1.629, 15.433], [1.576, 3.208, 12.092], [9.718, 6.317, 13.616], [5.569, 8.119, 11.906], [5.011, 2.874, 6.424], [5.503, 6.865, 6.124], [4.252, 7.87, 6.132], [7.933, 7.352, 10.786], [3.517, 7.969, 13.728], [0.997, 0.351, 10.373], [9.069, 6.907, 8.438], [4.816, 9.271, 5.416], [10.29, 8.536, 10.186], [4.42, 5.866, 12.298], [7.402, 3.533, 11.619], [2.5, 8.381, 8.48], [2.096, 2.129, 6.815], [8.59, 2.023, 6.617], [4.809, 7.268, 13.069], [5.71, 4.23, 5.843], [5.738, 3.947, 9.108], [9.856, 5.362, 12.331], [8.44, 4.546, 12.237], [6.919, 0.766, 11.538], [0.636, 4.416, 12.611], [1.685, 7.072, 7.944], [0.053, 6.23, 6.206], [9.991, 10.393, 6.333], [1.025, 9.971, 6.558], [5.869, 3.618, 12.479], [6.66, 10.376, 8.795], [6.28, 5.552, 6.63], [3.852, 8.416, 7.599], [5.303, 1.534, 5.542], [3.381, 3.003, 6.39], [5.571, 2.79, 7.969], [1.128, 8.597, 5.73], [1.262, 5.405, 16.017], [5.718, 0.02, 5.99], [2.946, 6.941, 5.639], [2.756, 4.962, 18.044], [8.211, 8.998, 17.563], [6.386, 9.225, 21.764], [10.132, 7.622, 17.661], [10.043, 4.792, 18.031], [6.384, 3.978, 21.765], [4.653, 2.616, 19.706], [8.137, 3.652, 23.576], [8.136, 8.904, 23.577], [4.634, 5.093, 22.059], [6.214, 7.908, 17.557], [1.148, 0.07, 19.934], [9.847, 1.197, 19.455], [9.885, 9.227, 21.761], [1.143, 1.21, 23.524], [8.135, 10.341, 22.051], [1.203, 3.666, 17.281], [2.862, 1.348, 19.379], [8.198, 4.042, 17.761], [9.888, 1.252, 21.57], [4.637, 1.21, 23.523], [2.882, 3.98, 21.766], [6.388, 5.163, 18.012], [9.857, 10.237, 17.985], [4.637, 10.34, 22.052], [4.518, 0.051, 19.711], [1.133, 3.65, 23.584], [8.131, 7.82, 19.261], [0.964, 2.458, 18.93], [6.386, 6.503, 21.574], [2.885, 7.756, 23.156], [2.552, 7.579, 17.601], [2.885, 2.503, 23.151], [4.651, 3.984, 18.235], [9.886, 2.506, 23.152], [4.618, 7.877, 19.445], [1.083, 9.042, 18.209], [1.131, 8.903, 23.578], [1.135, 5.091, 22.058], [9.942, 6.426, 19.425], [3.248, 2.526, 17.574], [2.888, 1.256, 21.564], [8.16, 0.173, 20.048], [2.826, 6.602, 19.49], [4.631, 3.65, 23.58], [6.404, 6.697, 19.427], [3.165, 0.973, 16.103], [9.888, 3.975, 21.765], [8.128, 1.213, 23.521], [1.152, 5.406, 20.003], [1.142, 6.463, 23.528], [1.134, 10.343, 22.051], [4.933, 1.683, 15.242], [2.89, 6.506, 21.571], [2.884, 9.231, 21.769], [9.885, 6.502, 21.574], [8.137, 6.462, 23.529], [8.168, 5.339, 19.851], [6.514, 1.432, 19.498], [6.384, 1.253, 21.565], [4.637, 8.9, 23.577], [6.386, 7.754, 23.156], [6.588, 10.342, 18.218], [7.647, 0.387, 16.088], [9.886, 7.758, 23.153], [4.603, 5.34, 19.862], [1.155, 7.883, 19.778], [6.383, 2.505, 23.149], [8.137, 5.092, 22.056], [4.636, 6.46, 23.533], [4.655, 10.229, 16.819], [8.255, 2.556, 19.27], [1.481, 2.295, 15.778], [1.979, 8.813, 13.91], [8.112, 5.31, 16.115], [6.037, 0.904, 16.599], [10.032, 6.761, 15.516], [8.252, 7.907, 15.906], [7.427, 2.468, 14.591], [1.324, 1.894, 12.914], [2.097, 10.465, 14.723], [5.051, 9.295, 18.368], [9.136, 2.616, 16.63], [9.712, 0.961, 14.612], [5.909, 2.136, 13.825], [0.918, 8.06, 15.115], [2.366, 0.089, 17.77], [6.178, 2.468, 17.603], [0.862, 1.276, 14.409], [5.917, 6.926, 14.206], [4.485, 5.673, 16.298], [6.463, 6.489, 16.021], [2.803, 6.144, 16.559]]}, "structure_after_r2SCAN": {"cell_angstrom": [10.5, 10.5, 29.0], "elements": "O Si O Si O O O O O O Si O Si O O O O Si O Si O O O Si O O Si O O O O Si Si Si O O Si O Si O O O O O O O Si Si Si O Si O Si Si O Si O O O O Si O Si Si O O O O O O Si O O Hf O O O O O O O Hf O O Hf O O Hf Hf Hf Hf O O O O O Hf O O O O O Hf O Hf Hf Hf O Hf O Hf Hf O O O Hf O Hf Hf O O O O Hf O O O O O O Hf O O Hf O O Hf O O Hf Hf O O O O Al O Al Zr O O O O Al O O Al O O O Al O O Zr Al", "tags": "100011000101101101011011100110011111000111001110001001111000010000000100112112122211122211122211212112212121122112112112212212222112221121122211111111111111111111111", "positions_angstrom": [[1.266, 2.991, 10.488], [8.499, 0.38, 6.639], [6.005, 5.307, 8.231], [9.253, 5.872, 7.174], [5.732, 0.898, 12.567], [7.056, 3.787, 10.056], [2.183, 1.842, 8.42], [8.112, 10.235, 8.082], [0.698, 2.908, 6.5], [6.346, 8.941, 9.492], [9.8, 2.844, 7.347], [10.134, 6.001, 10.796], [0.992, 1.723, 9.52], [5.594, 0.103, 7.613], [3.207, 3.501, 12.325], [7.946, 1.985, 11.79], [1.512, 9.627, 8.088], [6.842, 8.477, 10.962], [10.091, 1.973, 8.683], [9.383, 7.209, 10.012], [4.541, 4.131, 10.178], [7.318, 10.379, 5.627], [6.484, 0.971, 9.962], [4.475, 4.308, 11.788], [7.589, 9.77, 11.638], [7.854, 5.862, 6.342], [1.434, 7.113, 6.325], [1.206, 9.071, 12.337], [2.46, 8.552, 10.084], [1.994, 0.681, 6.059], [9.397, 4.352, 7.713], [1.105, 9.275, 10.765], [8.563, 1.522, 15.332], [1.609, 3.19, 12.048], [9.758, 6.323, 13.51], [5.548, 8.073, 11.818], [5.011, 2.874, 6.424], [5.503, 6.865, 6.124], [4.252, 7.87, 6.132], [7.95, 7.325, 10.786], [3.519, 7.911, 13.655], [0.99, 0.357, 10.37], [9.069, 6.907, 8.438], [4.816, 9.271, 5.416], [10.275, 8.541, 10.155], [4.409, 5.812, 12.274], [7.444, 3.501, 11.586], [2.5, 8.381, 8.48], [2.096, 2.129, 6.815], [8.59, 2.023, 6.617], [4.814, 7.229, 12.992], [5.71, 4.23, 5.843], [5.738, 3.947, 9.108], [9.911, 5.334, 12.257], [8.511, 4.49, 12.193], [6.927, 0.733, 11.517], [0.709, 4.425, 12.574], [1.685, 7.072, 7.944], [0.053, 6.23, 6.206], [9.991, 10.393, 6.333], [1.025, 9.971, 6.558], [5.911, 3.598, 12.457], [6.66, 10.376, 8.795], [6.28, 5.552, 6.63], [3.852, 8.416, 7.599], [5.303, 1.534, 5.542], [3.381, 3.003, 6.39], [5.571, 2.79, 7.969], [1.128, 8.597, 5.73], [1.293, 5.302, 15.862], [5.718, 0.02, 5.99], [2.946, 6.941, 5.639], [2.8, 4.855, 17.864], [8.227, 8.912, 17.425], [6.416, 9.097, 21.578], [10.159, 7.5, 17.521], [10.078, 4.688, 17.866], [6.414, 3.85, 21.579], [4.678, 2.498, 19.542], [8.166, 3.524, 23.39], [8.166, 8.776, 23.391], [4.664, 4.964, 21.873], [6.227, 7.804, 17.407], [1.172, -0.058, 19.75], [9.88, 1.079, 19.264], [9.915, 9.098, 21.575], [1.172, 1.082, 23.338], [8.164, 10.213, 21.865], [1.226, 3.565, 17.125], [2.884, 1.23, 19.208], [8.232, 3.946, 17.619], [9.918, 1.124, 21.384], [4.666, 1.082, 23.337], [2.912, 3.851, 21.58], [6.418, 5.053, 17.836], [9.897, 10.119, 17.798], [4.666, 10.212, 21.866], [4.522, -0.082, 19.539], [1.163, 3.522, 23.398], [8.153, 7.692, 19.099], [0.992, 2.338, 18.765], [6.415, 6.374, 21.388], [2.914, 7.628, 22.97], [2.603, 7.459, 17.429], [2.914, 2.375, 22.965], [4.685, 3.866, 18.068], [9.915, 2.378, 22.966], [4.643, 7.759, 19.282], [1.121, 8.921, 18.018], [1.16, 8.775, 23.392], [1.165, 4.963, 21.872], [9.98, 6.306, 19.251], [3.266, 2.423, 17.423], [2.917, 1.128, 21.378], [8.201, 0.037, 19.853], [2.856, 6.48, 19.308], [4.661, 3.522, 23.394], [6.427, 6.584, 19.254], [3.19, 0.894, 15.953], [9.918, 3.847, 21.579], [8.158, 1.085, 23.335], [1.188, 5.273, 19.816], [1.171, 6.335, 23.342], [1.164, 10.214, 21.864], [4.956, 1.638, 15.146], [2.92, 6.378, 21.385], [2.913, 9.102, 21.583], [9.914, 6.374, 21.388], [8.167, 6.334, 23.343], [8.199, 5.211, 19.666], [6.552, 1.319, 19.326], [6.413, 1.125, 21.379], [4.666, 8.772, 23.391], [6.416, 7.626, 22.97], [6.589, 10.223, 18.07], [7.672, 0.277, 15.964], [9.915, 7.63, 22.967], [4.638, 5.216, 19.687], [1.199, 7.765, 19.598], [6.413, 2.377, 22.963], [8.167, 4.964, 21.87], [4.665, 6.331, 23.347], [4.674, 10.124, 16.646], [8.284, 2.438, 19.116], [1.49, 2.198, 15.636], [1.983, 8.746, 13.835], [8.167, 5.207, 15.97], [6.051, 0.795, 16.45], [10.071, 6.68, 15.417], [8.276, 7.809, 15.788], [7.458, 2.403, 14.534], [1.303, 1.858, 12.816], [2.114, 10.396, 14.589], [5.059, 9.177, 18.193], [9.187, 2.481, 16.535], [9.721, 0.853, 14.484], [5.94, 2.116, 13.761], [0.969, 7.999, 15.085], [2.398, -0.025, 17.596], [6.21, 2.35, 17.457], [0.867, 1.177, 14.28], [5.957, 6.908, 14.094], [4.529, 5.563, 16.121], [6.513, 6.387, 15.877], [2.848, 6.025, 16.38]]}, "run_times": ["melt and quench of 2 cells with the learned potential PET-MAD, 64 runs (165 atoms): 2,112 to 6,407 s each on 4 vCPUs (AMD EPYC, Intel Xeon).", "r²SCAN relaxation, 128 runs (165 atoms): 99 to 1,020 s each on 16 vCPUs (AMD EPYC, Intel Xeon).", "HSE06 single point, 3 runs (165 atoms): 383 to 416 s each on 16 vCPUs (AMD EPYC)."]}